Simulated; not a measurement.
{"formula": "K2BaHg2Se4", "space_group": "C2/m", "property": "electric field gradients and quadrupole couplings", "method": {"name": "r²SCAN+rVV10", "program": "dft", "known_error": "These runs use's own PAW data, which differ from the ground state's."}, "notes": ["The gradients are for atoms at rest. Vzz is the tensor's principal value of largest size. A coupling is the size of eQVzz/h, for the isotope's tabulated quadrupole moment Q (Stone, IAEA, INDC(NDS)-0833, 2021). A site's number counts its element's sites in the structure's order.", "Spin–orbit coupling is left out, which can move the gradients at and beside Hg. In our tests it moved some heavy elements' by next to nothing, and Bi's in Bi₂Se₃ by over half.", "We haven't compared a gradient at Hg with measurement, so the known error doesn't cover it.", "The remaining notes are on the crystal's structure and ground state.", "Without spin–orbit coupling, a narrow gap in r²SCAN+rVV10 of a compound of Sb, Te, Hg or Tl can be too wide as well as too narrow."], "caution": "Some of these results are doubtful; see the notes after them.", "structure": {"cell": {"a": 16.826, "b": 4.409, "c": 8.045, "beta": 110.06}, "sites": [["K", "4i", 0.1263, 0, 0.5554], ["Ba", "2a", 0, 0, 0], ["Hg", "4i", 0.3306, 0, 0.0055], ["Se", "4i", 0.2129, 0, 0.2061], ["Se", "4i", 0.4724, 0, 0.2673]], "relaxed_in": "r²SCAN+rVV10", "starting_structure": "a calculated one from the Alexandria database"}, "values": {"sites": {"K": {"Vzz_1e21_V_per_m2": 0.74, "asymmetry": 0.39, "isotope": "39K", "quadrupole_coupling_size_MHz": 1.07, "highest_NQR_line_MHz": 0.55}, "Ba": {"Vzz_1e21_V_per_m2": 8.86, "asymmetry": 0.22, "isotope": "137Ba", "quadrupole_coupling_size_MHz": 50.6, "highest_NQR_line_MHz": 25.5}, "Hg": {"Vzz_1e21_V_per_m2": 22.4, "asymmetry": 0.83, "Vzz_axis": "at 81° to its shortest bond (to Se)", "isotope": "201Hg", "quadrupole_coupling_size_MHz": 209, "highest_NQR_line_MHz": 116}, "Se1": {"Vzz_1e21_V_per_m2": -17.9, "asymmetry": 0.68}, "Se2": {"Vzz_1e21_V_per_m2": 34.8, "asymmetry": 0.04}}}, "ground_state": {"method": "r²SCAN+rVV10", "program": "dft", "energy_above_hull_meV_per_atom": 30, "magnetic_order": "none"}, "notes_on_the_results": {"notes": ["Where the asymmetry is near 1, Vzz's sign and axis say little."]}, "run_times": {"this_property": ["r²SCAN+rVV10 single point with electric field gradients (9 atoms, 160 k-points): 54 s on 4 vCPUs (Intel Xeon)."]}}